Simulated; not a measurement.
{"layers_of": "Cp", "formula": "C5H5", "series": "Only the coverage changes.", "abbreviations": {"Cp": "cyclopentadienyl, C5H5"}, "face": "Co(0001)", "about": "Part of a network of reactions for the thermal atomic layer deposition of Co on itself. The slab was cut from the crystal at rev-vdW-DF2's lattice (a = 2.478, c = 4.003 Å), and is 6.0 Å thick, with its lowest 50% of atoms held. It's a magnet in rev-vdW-DF2, with up to 1.7 μB on an atom, and the learned potentials that proposed its structures take no spin. In rev-vdW-DF2's tests of this slab with Cl, CO and an adatom, a finer k-mesh than the energies' moved an energy of adsorption by up to 0.02 eV (1.2%), a wider cell (where the site was the same) by 0.01 eV (0.7%), and more held layers by 0.02 eV (0.9%), where the percentages are of those energies' mean size. r²SCAN+rVV10 makes the clean slab a stronger magnet than rev-vdW-DF2 does (1.80 μB an atom against 1.67), and can stand apart on it: counted from CH₄ and H₂, it puts a C atom 0.67 eV higher, against at most 0.13 on the pure metals without spin.", "method": "Plane-wave PAW DFT in our DFT code. rev-vdW-DF2 made the structures and vibrations, from starts that learned potentials proposed, and r²SCAN+rVV10, optB88-vdW and RPBE are single points on those structures. optB88-vdW is close kin to rev-vdW-DF2, so their agreement shows little. RPBE has no dispersion, so it binds large fragments too weakly, to the slab and to each other. A star marks what is adsorbed. Energies are electronic, with no zero-point energy unless they say so. PET-MAD ran with D3 dispersion. The slab is Co64, with its lowest 32 atoms held, in a cell of 0.85 nm² by 25 Å, with a dipole correction. Its k-mesh is 2×2 shifted for structures and 3×3 shifted for energies, which are extrapolated from a Gaussian smearing of 0.2 eV. Each energy had a search for lower electronic states. rev-vdW-DF2's also tested for a magnet, and the other methods have spin only where it found one. Each layer is the lowest that was found with every copy whole and touching the slab, and with no atom of the slab over about 1.8 Å from its site. It has to repeat with the cell, so an order that doesn't fit is missed. Copies may not come within bonding distance, of about 1.25 single bonds, except by metal, Si or B atoms, or as bare P. Nothing here tests a layer against breaking up, or against a compound of the film. The cell holds only a few copies, and some counts can't pack evenly in it. So where the binding jumps, and by how much, depends on the cell as well as on the ligand. ", "known_errors": ["Against 9 binding energies of H, O and small molecules on Ru, Rh and Ir, derived from measurements, the mean absolute error was 0.33 eV (29% of the mean size) in rev-vdW-DF2, 0.49 (43%) in r²SCAN+rVV10, 0.33 (29%) in optB88-vdW and 0.29 (25%) in RPBE. In rev-vdW-DF2, all of them were too strong. RPBE's error is mostly that of NH₃ and two alkanes, which it binds too weakly or not at all. In rev-vdW-DF2, 7 differences between them of over 0.2 eV (0.61 on average) were 25% off, and 100% had the right sign. So rev-vdW-DF2 missed our pass mark (0.2 eV and 25%, with differences under 50% off and 85% right in sign). Trends between faces are barely tested. No measured case had a halogen, a precursor or a large ligand, or was on Mo or a compound.", "Against the 7 densest layers seen in vacuum on Ru and Rh, the mean absolute error was 0.10 of a layer (17% of the mean size) in rev-vdW-DF2, 0.14 (23%) in r²SCAN+rVV10, 0.10 (17%) in optB88-vdW and 0.08 (14%) in RPBE. Ours end where one more molecule binds by under 30 kT, partly at assumed temperatures, and Cl's and Br's were 56% and 31% too dense in rev-vdW-DF2, though slow sticking may limit the measured ones. Against 2 measured falls of binding with coverage on Ru, the mean absolute error was 0.18 eV (41% of the mean size) in rev-vdW-DF2, 0.15 (34%) in r²SCAN+rVV10, 0.18 (40%) in optB88-vdW and 0.07 (16%) in RPBE. So rev-vdW-DF2 met our pass mark (20% in the layers, and 0.2 eV and 50% in the falls). No measured case was of a large ligand, or on Mo or a compound.", "For 42 random fragments and faces, a search twice as long from another seed differed by 0.010 eV a copy on average over 216 counts (4% of their mean change with coverage), and 0.24 at worst, where no atom of the slab had moved by over 0.8 Å. Where one had, it was 0.037 eV a copy on average over 69 counts (11% of their mean change with coverage), and 0.23 at worst.", "In 54 random cases with no spin in the narrower cells, VASP's r²SCAN+rVV10 gave the changes in a copy's mean energy with coverage within 0.011 eV of this program's on average (2.4% of their mean size), and 0.05 eV at worst."], "search": "At each count the learned potential PET-MAD began 48 to 96 relaxations, of ordered and random arrangements and of changes to the lowest. Another learned potential also ranked the lowest, with short anneals. DFT relaxed up to 5 of each count, and a lower one may exist.", "reaction": "5 CH4(g) → (Cp)* + 7.5 H2(g)", "how_to_read": "A further copy's energy is the mean for those added since the row before. Structures have z from the clean slab's highest atom, and leave out H. Distances between copies leave out H.", "clean_face_in_rev-vdW-DF2": {"sides_Å": [[9.91, 0.0], [-4.96, 8.58]], "repeats_of_its_smallest_cell": 16, "work_function_eV": 5.21, "highest_atoms_Å": "Co 0.00 1.43 -1.94; Co -1.24 3.57 -1.94; Co -2.48 5.72 -1.94; Co -3.72 7.87 -1.94; Co 2.48 1.43 -1.94; Co 1.24 3.57 -1.94; Co 0.00 5.72 -1.94; Co -1.24 7.87 -1.94; Co 4.96 1.43 -1.94; Co 3.72 3.57 -1.94; Co 2.48 5.72 -1.94; Co 1.24 7.87 -1.94; Co 7.44 1.43 -1.94; Co 6.20 3.58 -1.94; Co 4.96 5.72 -1.94; Co 3.72 7.87 -1.94; Co 1.24 0.71 0.00; Co 0.00 2.86 0.00; Co -1.24 5.01 0.00; Co -2.48 7.15 0.00; Co 3.72 0.72 0.00; Co 2.47 2.86 0.00; Co 1.24 5.01 0.00; Co 0.00 7.15 0.00; Co 6.19 0.71 0.00; Co 4.95 2.86 0.00; Co 3.72 5.01 0.00; Co 2.48 7.15 0.00; Co 8.67 0.71 0.00; Co 7.43 2.86 0.00; Co 6.19 5.01 0.00; Co 4.95 7.15 0.00"}, "layers": [{"copies": 1, "per_nm²": 1.2, "each_further_copy_eV": {"rev-vdW-DF2": 4.25, "r²SCAN+rVV10": 4.96, "optB88-vdW": 4.37, "RPBE": 6.26, "range": "2.01 eV, 41% of their mean size (0.71 eV without RPBE)", "signs": "agree"}, "in_rev-vdW-DF2": {"copies_by_their_bonds": {"C to 1 Co (×4); C to 2 Co": 1}, "bonds_to_the_slab_Å": {"C–Co": "2.02 to 2.32"}, "mean_bader_charge_e": -0.46, "work_function_eV": 4.23, "moment_of_the_cell_μB": {"clean": 106.89, "with_it": 105.36}, "largest_move_of_a_slab_atom_Å": 0.12, "structure_Å": "C -0.30 -1.19 2.02; C -1.30 -0.11 2.04; C -0.61 1.15 2.05; C 0.83 0.89 2.02; C 1.01 -0.55 1.94"}}, {"copies": 2, "per_nm²": 2.4, "each_further_copy_eV": {"rev-vdW-DF2": 4.64, "r²SCAN+rVV10": 5.48, "optB88-vdW": 4.74, "RPBE": 6.88, "range": "2.24 eV, 41% of their mean size (0.84 eV without RPBE)", "signs": "agree"}, "mean_of_all_copies_eV": {"rev-vdW-DF2": 4.44, "r²SCAN+rVV10": 5.22, "optB88-vdW": 4.55, "RPBE": 6.57}, "in_rev-vdW-DF2": {"copies_by_their_bonds": {"C to 1 Co (×4); C to 2 Co": 2}, "bonds_to_the_slab_Å": {"C–Co": "2.02 to 2.29"}, "to_the_nearest_other_copy_Å": "3.53", "mean_bader_charge_e": -0.57, "work_function_eV": 3.76, "moment_of_the_cell_μB": {"clean": 106.89, "with_it": 103.79}, "largest_move_of_a_slab_atom_Å": 0.13, "structure_Å": "C 0.69 4.50 2.05; C 1.39 5.76 2.05; C 0.41 6.85 2.02; C -0.91 6.22 1.94; C -0.76 4.78 2.02; C 5.69 9.54 2.01; C 5.83 8.09 1.94; C 4.51 7.47 2.01; C 3.53 8.56 2.02; C 4.24 9.82 2.02"}}, {"copies": 3, "per_nm²": 3.5, "each_further_copy_eV": {"rev-vdW-DF2": 5.2, "r²SCAN+rVV10": 5.99, "optB88-vdW": 5.33, "RPBE": 7.82, "range": "2.62 eV, 43% of their mean size (0.79 eV without RPBE)", "signs": "agree"}, "mean_of_all_copies_eV": {"rev-vdW-DF2": 4.7, "r²SCAN+rVV10": 5.48, "optB88-vdW": 4.81, "RPBE": 6.99}, "in_rev-vdW-DF2": {"copies_by_their_bonds": {"C to 1 Co (×5)": 1, "C to 1 Co (×4); C to 2 Co": 1, "C to 1 Co (×3); C to 2 Co (×2)": 1}, "bonds_to_the_slab_Å": {"C–Co": "1.99 to 2.36"}, "to_the_nearest_other_copy_Å": "3.12 to 3.28", "mean_bader_charge_e": -0.63, "work_function_eV": 3.54, "moment_of_the_cell_μB": {"clean": 106.89, "with_it": 102.2}, "largest_move_of_a_slab_atom_Å": 0.13, "structure_Å": "C 4.31 1.37 1.97; C 4.20 2.83 2.05; C 2.77 3.16 2.03; C 2.02 1.93 1.91; C 2.97 0.80 1.92; C -1.20 3.33 1.91; C -0.71 4.71 1.91; C -1.86 5.58 1.93; C -3.07 4.77 2.02; C -2.64 3.37 2.04; C 2.55 6.91 1.97; C 3.89 6.34 1.92; C 4.86 7.40 2.04; C 4.13 8.66 2.04; C 2.71 8.35 1.95"}}, {"copies": 4, "per_nm²": 4.7, "each_further_copy_eV": {"rev-vdW-DF2": 7.83, "r²SCAN+rVV10": 8.18, "optB88-vdW": 7.62, "RPBE": 9.42, "range": "1.80 eV, 22% of their mean size (0.56 eV without RPBE)", "signs": "agree"}, "mean_of_all_copies_eV": {"rev-vdW-DF2": 5.48, "r²SCAN+rVV10": 6.15, "optB88-vdW": 5.52, "RPBE": 7.6}, "in_rev-vdW-DF2": {"copies_by_their_bonds": {"C to 1 Co (×4); C to 2 Co": 2, "C to 1 Co": 1, "C to 2 Co; H to 1 Co": 1}, "bonds_to_the_slab_Å": {"C–Co": "1.99 to 2.32", "H–Co": "1.75"}, "to_the_nearest_other_copy_Å": "2.86 to 3.17", "mean_bader_charge_e": -0.49, "work_function_eV": 4.15, "moment_of_the_cell_μB": {"clean": 106.89, "with_it": 103.96}, "largest_move_of_a_slab_atom_Å": 0.1, "structure_Å": "C 1.29 -0.02 3.48; C 2.40 -0.18 4.31; C 3.52 0.43 3.69; C 3.10 0.97 2.46; C 1.69 0.68 2.31; C -3.33 4.25 1.90; C -1.90 3.94 1.98; C -1.17 5.17 2.09; C -2.10 6.26 1.97; C -3.44 5.71 1.91; C 6.09 -0.32 1.94; C 7.12 -1.35 1.93; C 8.40 -0.68 1.84; C 8.19 0.75 1.99; C 6.73 0.97 2.03; C 1.41 3.41 3.12; C 2.35 3.38 4.12; C 3.56 3.99 3.64; C 3.34 4.41 2.35; C 1.99 4.03 1.92"}}], "denser_layers": "The search stopped once further copies bound over 3.5 eV more weakly than a lone one on PET-MAD. Beyond 3 in the cell further copies bind over 3.5 eV more weakly than a lone one in rev-vdW-DF2, so those rows are forced packings. A real layer may saturate well before that.", "whether_the_methods_agree_on_further_copies": {"margin_eV": 0.05, "on_each_member's_sign": {"agree": 4, "disagree": 0}, "on_each_pair's_order": {"agree": 6, "disagree": 0}}, "doubts": ["Some of these results are doubtful; see the notes after them."], "notes_on_the_results": {"doubts": ["The layer of 3 changes the cell's moment by -4.7 μB in rev-vdW-DF2, but by -1.6 in r²SCAN+rVV10, so their magnetic states may differ.", "The layer of 4 changes the cell's moment by -2.9 μB in rev-vdW-DF2, but by -0.6 in r²SCAN+rVV10, so their magnetic states may differ."]}, "run_times": ["a search for a fragment's layers with the learned potential PET-MAD (114 atoms): 1,632 s on 16 vCPUs (AMD EPYC).", "anneals by molecular dynamics, and relaxations with a learned potential, and not DFT, 4 runs (74 to 104 atoms): 93 to 169 s each on one shared H100.", "relaxations with a learned potential, and not DFT, 4 runs (74 to 104 atoms): 2 to 4 s each on one shared H100.", "rev-vdW-DF2 relaxation of a slab in our DFT code, 19 runs (64 to 104 atoms): 82 to 1,420 s each on 16 vCPUs (AMD EPYC, Intel Xeon).", "rev-vdW-DF2 single point on a slab in our DFT code, with a search for lower electronic states, 5 runs (64 to 94 atoms): 125 to 431 s each on 16 vCPUs (AMD EPYC, Intel Xeon).", "r²SCAN+rVV10 single point on a slab in our DFT code, with a search for lower electronic states, 4 runs (64 to 94 atoms): 301 to 1,034 s each on 16 vCPUs (AMD EPYC, Intel Xeon).", "optB88-vdW single point on a slab in our DFT code, with a search for lower electronic states, 4 runs (64 to 94 atoms): 136 to 432 s each on 16 vCPUs (AMD EPYC, Intel Xeon).", "RPBE single point on a slab in our DFT code, with a search for lower electronic states, 4 runs (64 to 94 atoms): 103 to 204 s each on 16 vCPUs (AMD EPYC).", "rev-vdW-DF2 single point on a slab in our DFT code, with a search for lower electronic states (104 atoms): 124 s on 32 vCPUs (Intel Xeon).", "r²SCAN+rVV10 single point on a slab in our DFT code, with a search for lower electronic states (104 atoms): 425 s on 32 vCPUs (Intel Xeon).", "optB88-vdW single point on a slab in our DFT code, with a search for lower electronic states (104 atoms): 140 s on 32 vCPUs (Intel Xeon).", "RPBE single point on a slab in our DFT code, with a search for lower electronic states (104 atoms): 217 s on 32 vCPUs (Intel Xeon)."]}